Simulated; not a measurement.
{"material": "amorphous SiO₂/largely crystalline HfO₂ with an oxide layer of 75% Sr and 25% Li", "family": "dipole layers between amorphous silica and largely crystalline hafnia", "design": {"dopant": "Sr", "codopant": "Li", "share": 25}, "added_cations_1e14_per_cm2": {"Li": 1.81, "Sr": 5.44}, "method": "Learned potentials made this structure. NEP89 quenched the two films, and PET-MAD relaxed them, and then, with every mass set to 25 u, melted the middle of the stack at 5000 K, held it at 3200 K for 4.5 ps, cooled it to 1400 K in 9 ps and then to 100 K, and relaxed it. r²SCAN at 500 eV (PAW, Γ point, dipole correction) then relaxed it for up to 12 steps, towards 0.12 eV/Å. Atoms tagged 0 stayed where the potentials put them, and those tagged 2 moved as one body. The undoped stacks' and crystalline oxides' values were calculated beforehand in the DFT code, with the same PAW files. A threshold shift is the vacuum step of a blank, which is the same stack with a layer of HfO₂, less this stack's.", "check_against_measurements": "This method missed its check: for six elements, differences between mean shifts were 0.32 V off, where 0.25 was allowed and predicting no change gives 0.44. That supports a large change's direction, and not its size. The other quantities are unchecked. No measured shift was compared for Li. Measured with Sr alone, in other stacks: the most negative of five caps of unknown dose (Kirsch et al., Applied Physics Letters, 2008), whose shifts were 0.25 to 0.6 V in size (Sivasubramani et al., VLSI Symposium 2007).", "limits": "There is no silicon channel, gate metal or fixed charge, and the layer was put at the interface by hand. The potentials have no explicit long-range electrostatics. PET-MAD's energies favour large dipoles more than r²SCAN's do, so it probably exaggerates differences between layers. The slab's free faces can set its gap. The melt's height is fixed by an assumed volume for each oxide, which the added thickness mostly repeats.", "note": "This is one small glass. Its step scatters from glass to glass by 0.6 to 1.2 V, depending on the layer, so only the mean of many is a prediction. A state's shares are as the DFT code divides it among the atoms, and another division would give other shares.", "zero_of_the_shifts": "The blank only adds HfO₂ to HfO₂, which should shift nothing, yet its vacuum step lies 0.26 ± 0.05 V from that of the stack with no layer, for an unknown cause. So the zero of these shifts is unsure by about that much, and those from the blank were mostly more negative than the measured ones.", "threshold_shift_of_all_cells_V": {"mean": -1.219, "standard_error": 0.075, "cells": 128, "mean_from_the_stack_with_no_layer": -0.954}, "r2SCAN": {"vacuum_step_hafnia_less_silica_eV": 1.208, "slab_gap_eV": 3.097, "highest_filled_state_shares": {"O": 0.95, "Si": 0.0, "Hf": 0.04, "Sr": 0.0, "Li": 0.0}, "lowest_empty_state_shares": {"O": 0.72, "Si": 0.23, "Hf": 0.0, "Sr": 0.01, "Li": 0.03}, "threshold_shift_V": -2.903, "largest_force_left_eV_per_angstrom": 0.116, "dopants": {"Li": {"effective_coordination_number": 2.5, "oxygen_bond_angstrom": 1.876, "share_of_its_oxygens_on_Si": 0.8, "share_of_its_oxygens_on_Hf": 0.2}, "Sr": {"effective_coordination_number": 4.82, "oxygen_bond_angstrom": 2.476, "share_of_its_oxygens_on_Si": 0.29, "share_of_its_oxygens_on_Hf": 0.76}}, "Si_O_Si_bridges": 44, "oxygens_on_one_Si": 8, "O_O_bonds": 0}, "structure_from_the_learned_potentials": {"cell_angstrom": [10.5, 10.5, 29.0], "elements": "O O O O O Si Si O O O O O O O Si O O Si O O O Si Si Si Si O O Si O O O Si O Si O O O O O O O Si O O O Si O Si O O Si Si O O Si O Si O O Si Si O O O Si O Si O O Si O Si O O O O Hf Hf O Hf Hf O O O O O O O O Hf O O Hf Hf O Hf O Hf Hf O O O Hf O Hf Hf O Hf O Hf O O O O Hf O Hf Hf O Hf O Hf O Hf O O O O O O O O O O O O O O O Hf Hf Hf O O Sr Sr Sr Sr O O O Sr Li Sr O O O Li O", "tags": "000100001100000111100001011101001111100100100110101111101101001110011110211212212211111222212122211111211222112122121222111211122212112221212112111111111111111", "positions_angstrom": [[8.595, 2.858, 5.32], [7.49, 2.323, 7.63], [4.572, 2.184, 7.915], [4.083, 6.928, 12.129], [8.938, 7.068, 8.572], [7.246, 3.088, 6.221], [4.482, 1.883, 6.326], [7.182, 4.684, 6.504], [6.941, 3.43, 11.786], [4.952, 2.716, 10.422], [0.291, 10.341, 7.985], [3.583, 8.041, 5.868], [9.866, 8.601, 6.279], [5.073, 6.066, 6.432], [10.054, 2.414, 5.922], [1.108, 3.105, 11.147], [2.101, 5.228, 12.473], [4.462, 1.627, 9.4], [2.885, 1.013, 9.639], [5.875, 2.416, 5.641], [7.478, 7.368, 6.47], [3.532, 6.531, 6.472], [8.811, 2.454, 8.552], [3.859, 8.531, 12.036], [6.568, 6.095, 7.007], [8.69, 3.607, 9.648], [3.187, 8.868, 10.566], [5.354, 3.077, 11.97], [2.935, 6.519, 7.993], [3.153, 4.577, 10.115], [10.207, 0.818, 5.584], [3.209, 9.513, 6.456], [3.626, 5.803, 14.554], [9.42, 10.185, 11.903], [10.077, 9.29, 13.043], [8.954, 8.135, 15.203], [9.016, 1.149, 9.427], [2.65, 5.409, 5.659], [6.499, 6.269, 8.628], [4.653, 4.402, 12.588], [4.184, 0.282, 6.08], [2.167, 3.931, 6.2], [1.02, 5.534, 9.884], [8.343, 9.506, 8.097], [10.048, 2.59, 7.532], [7.705, 6.742, 9.645], [4.965, 1.817, 12.856], [9.527, 10.202, 8.994], [8.05, 5.69, 10.817], [0.786, 3.398, 5.496], [3.633, 5.619, 12.987], [9.931, 9.364, 14.716], [9.88, 9.562, 10.435], [5.055, 0.098, 9.492], [1.771, 4.605, 11.052], [2.064, 4.099, 7.834], [3.537, 9.943, 9.466], [0.913, 9.302, 15.32], [1.741, 9.798, 5.86], [8.24, 4.123, 11.13], [8.673, 8.107, 7.302], [3.147, 9.31, 8.058], [2.93, 9.13, 13.139], [7.034, 7.842, 13.321], [6.876, 8.643, 11.968], [3.262, 2.797, 5.795], [2.335, 5.307, 8.905], [7.203, 8.005, 10.512], [5.349, 9.248, 11.928], [0.018, 2.683, 12.434], [7.768, 10.066, 11.995], [0.245, 10.005, 6.395], [3.941, 2.744, 23.613], [7.579, 8.009, 18.001], [2.459, 7.708, 17.723], [1.499, 2.744, 23.674], [9.128, 0.907, 19.502], [2.648, 4.493, 23.248], [9.149, 7.993, 21.659], [3.722, 8.034, 19.428], [0.06, 6.242, 22.149], [9.189, 9.748, 23.609], [7.868, 9.725, 19.878], [5.154, 6.272, 20.006], [6.974, 10.042, 16.438], [3.286, 1.433, 15.591], [5.062, 2.724, 20.072], [9.189, 2.747, 23.612], [6.747, 2.745, 23.666], [2.648, 0.993, 23.247], [6.428, 0.995, 21.848], [10.231, 7.746, 17.994], [7.894, 4.494, 23.241], [3.902, 4.339, 19.49], [1.499, 9.741, 23.672], [0.062, 2.745, 22.143], [9.151, 1.001, 21.656], [8.279, 1.461, 16.361], [3.816, 1.065, 19.52], [10.001, 1.067, 17.652], [6.402, 2.074, 15.598], [0.12, 4.797, 17.771], [2.648, 7.992, 23.249], [4.838, 0.555, 17.839], [1.11, 6.383, 18.443], [5.31, 6.245, 22.139], [6.424, 4.495, 21.85], [7.895, 7.994, 23.241], [2.65, 6.036, 19.66], [5.073, 0.645, 15.877], [3.901, 0.995, 21.662], [2.722, 9.863, 19.411], [6.748, 6.246, 23.665], [3.941, 9.747, 23.619], [8.964, 8.021, 19.552], [3.9, 7.999, 21.662], [6.471, 9.759, 18.458], [7.898, 0.995, 23.239], [1.176, 0.994, 21.858], [0.064, 9.742, 22.143], [7.867, 6.286, 19.859], [9.119, 4.642, 19.429], [2.765, 2.713, 18.879], [5.31, 2.745, 22.14], [7.509, 1.206, 18.34], [10.382, 6.228, 20.052], [9.836, 2.798, 19.949], [1.174, 4.496, 21.862], [1.501, 6.242, 23.68], [3.944, 6.245, 23.616], [10.34, 9.755, 19.962], [6.749, 9.746, 23.667], [5.141, 9.757, 20.058], [0.838, 2.624, 13.766], [9.146, 4.501, 21.657], [3.897, 4.499, 21.659], [9.189, 6.244, 23.621], [7.752, 4.694, 17.976], [1.176, 7.989, 21.86], [6.906, 8.267, 15.353], [5.31, 9.746, 22.144], [6.403, 6.278, 18.342], [5.126, 8.08, 18.024], [6.426, 7.996, 21.85], [1.045, 9.736, 17.726], [8.95, 5.49, 16.013], [2.57, 0.952, 13.439], [5.316, 4.29, 15.62], [9.173, 0.275, 14.988], [5.112, 9.317, 14.965], [4.843, 4.875, 17.842], [3.052, 8.036, 15.346], [1.386, 2.183, 9.356], [0.96, 2.697, 16.473], [9.135, 3.119, 15.846], [6.582, 6.432, 16.046], [9.915, 1.236, 11.975], [6.083, 0.453, 12.533], [9.412, 3.869, 12.224]]}, "structure_after_r2SCAN": {"cell_angstrom": [10.5, 10.5, 29.0], "elements": "O O O O O Si Si O O O O O O O Si O O Si O O O Si Si Si Si O O Si O O O Si O Si O O O O O O O Si O O O Si O Si O O Si Si O O Si O Si O O Si Si O O O Si O Si O O Si O Si O O O O Hf Hf O Hf Hf O O O O O O O O Hf O O Hf Hf O Hf O Hf Hf O O O Hf O Hf Hf O Hf O Hf O O O O Hf O Hf Hf O Hf O Hf O Hf O O O O O O O O O O O O O O O Hf Hf Hf O O Sr Sr Sr Sr O O O Sr Li Sr O O O Li O", "tags": "000100001100000111100001011101001111100100100110101111101101001110011110211212212211111222212122211111211222112122121222111211122212112221212112111111111111111", "positions_angstrom": [[8.595, 2.858, 5.32], [7.49, 2.323, 7.63], [4.572, 2.184, 7.915], [4.544, 6.856, 12.015], [8.938, 7.068, 8.572], [7.246, 3.088, 6.221], [4.482, 1.883, 6.326], [7.182, 4.684, 6.504], [7.172, 3.282, 11.801], [5.114, 2.547, 10.507], [0.291, 10.341, 7.985], [3.583, 8.041, 5.868], [9.866, 8.601, 6.279], [5.073, 6.066, 6.432], [10.054, 2.414, 5.922], [1.392, 3.207, 11.214], [2.451, 5.33, 12.505], [4.593, 1.562, 9.397], [3.053, 0.91, 9.749], [5.875, 2.416, 5.641], [7.478, 7.368, 6.47], [3.532, 6.531, 6.472], [8.811, 2.454, 8.552], [4.228, 8.449, 11.988], [6.568, 6.095, 7.007], [8.816, 3.608, 9.641], [3.472, 8.762, 10.551], [5.591, 2.938, 12.049], [2.935, 6.519, 7.993], [3.316, 4.637, 10.035], [10.207, 0.818, 5.584], [3.209, 9.513, 6.456], [4.118, 5.933, 14.514], [9.71, 10.338, 11.85], [10.562, 9.596, 12.974], [9.495, 8.551, 15.155], [8.936, 1.122, 9.403], [2.65, 5.409, 5.659], [6.499, 6.269, 8.628], [4.904, 4.322, 12.544], [4.184, 0.282, 6.08], [2.167, 3.931, 6.2], [1.152, 5.586, 10.003], [8.343, 9.506, 8.097], [10.048, 2.59, 7.532], [7.735, 6.709, 9.657], [5.224, 1.756, 13.045], [9.527, 10.202, 8.994], [8.04, 5.625, 10.808], [0.786, 3.398, 5.496], [4.025, 5.631, 12.963], [10.438, 9.783, 14.645], [10.079, 9.63, 10.395], [5.2, 0.034, 9.302], [2.051, 4.691, 11.107], [2.064, 4.099, 7.834], [3.7, 9.866, 9.449], [1.446, 9.803, 15.182], [1.741, 9.798, 5.86], [8.395, 4.087, 11.146], [8.673, 8.107, 7.302], [3.147, 9.31, 8.058], [3.391, 8.998, 13.187], [7.449, 8.081, 13.387], [7.22, 8.751, 11.972], [3.262, 2.797, 5.795], [2.335, 5.307, 8.905], [7.466, 8.025, 10.538], [5.662, 9.249, 11.844], [0.273, 2.79, 12.444], [8.084, 10.175, 11.975], [0.245, 10.005, 6.395], [4.486, 3.413, 23.488], [8.112, 8.68, 17.813], [3.01, 8.326, 17.626], [2.045, 3.412, 23.548], [9.696, 1.548, 19.373], [3.194, 5.162, 23.122], [9.694, 8.662, 21.534], [4.27, 8.688, 19.325], [0.606, 6.911, 22.024], [9.735, 10.417, 23.484], [8.413, 10.383, 19.748], [5.68, 6.977, 19.88], [7.433, 10.679, 16.316], [3.609, 1.682, 15.655], [5.593, 3.393, 19.936], [9.734, 3.416, 23.486], [7.293, 3.414, 23.541], [3.193, 1.662, 23.121], [6.974, 1.664, 21.723], [10.787, 8.413, 17.875], [8.44, 5.164, 23.115], [4.405, 4.989, 19.393], [2.044, 10.41, 23.547], [0.607, 3.414, 22.018], [9.697, 1.67, 21.53], [8.807, 1.992, 16.213], [4.358, 1.73, 19.397], [10.534, 1.645, 17.475], [6.885, 2.62, 15.446], [0.658, 5.437, 17.638], [3.193, 8.661, 23.124], [5.408, 1.25, 17.72], [1.627, 7.024, 18.336], [5.855, 6.914, 22.014], [6.97, 5.164, 21.724], [8.441, 8.663, 23.116], [3.163, 6.675, 19.554], [5.533, 1.213, 15.726], [4.446, 1.664, 21.536], [3.284, 10.515, 19.282], [7.294, 6.914, 23.539], [4.487, 10.416, 23.493], [9.513, 8.696, 19.422], [4.445, 8.668, 21.537], [7.0, 10.446, 18.351], [8.443, 1.664, 23.113], [1.722, 1.663, 21.732], [0.609, 10.412, 22.017], [8.401, 6.97, 19.722], [9.643, 5.292, 19.328], [3.288, 3.372, 18.743], [5.856, 3.414, 22.015], [8.075, 1.849, 18.184], [10.907, 6.879, 19.922], [10.385, 3.453, 19.787], [1.72, 5.164, 21.736], [2.046, 6.911, 23.554], [4.489, 6.914, 23.49], [10.894, 10.419, 19.817], [7.294, 10.415, 23.542], [5.686, 10.408, 19.923], [1.105, 2.684, 13.758], [9.691, 5.17, 21.531], [4.442, 5.168, 21.534], [9.735, 6.913, 23.495], [8.272, 5.329, 17.865], [1.722, 8.658, 21.735], [7.495, 8.835, 15.405], [5.855, 10.415, 22.018], [6.936, 6.939, 18.253], [5.639, 8.749, 17.847], [6.971, 8.665, 21.725], [1.663, 10.378, 17.56], [9.499, 6.031, 15.898], [2.698, 0.811, 13.678], [6.025, 4.832, 15.661], [9.618, 0.669, 14.849], [5.687, 9.871, 14.773], [5.355, 5.553, 17.755], [3.955, 8.234, 15.453], [1.418, 1.869, 9.849], [1.51, 3.293, 16.455], [9.619, 3.673, 15.704], [7.037, 7.027, 16.012], [10.217, 1.392, 11.77], [5.968, 0.128, 13.08], [9.63, 3.944, 12.19]]}, "run_times": ["melt and quench of 2 cells with the learned potential PET-MAD, 64 runs (159 atoms): 2,457 to 6,247 s each on 4 vCPUs (AMD EPYC, Intel Xeon).", "r²SCAN relaxation, 128 runs (159 atoms): 148 to 805 s each on 16 vCPUs (AMD EPYC, Intel Xeon).", "HSE06 single point, 4 runs (159 atoms): 485 to 818 s each on 16 vCPUs (AMD EPYC, Intel Xeon)."]}